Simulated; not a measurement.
{"material": "Co₂Si on c-BN(110)", "family": "contacts to nitride semiconductors", "design": {"semiconductor": "c-BN", "face": "(110)", "contact": "Co2Si"}, "name": "Co₂Si on c-BN(110)", "semiconductor": "c-BN", "semiconductor_face": "(110)", "contact": "Co2Si", "contact_structure": "Co₂Si type", "contact_space_group": "Pnma", "spin": "parallel moments", "terminating_element": null, "segregated_element": null, "method": "Periodic cells of alternating semiconductor and contact, each with two interfaces and its own orientation of the contact, which takes the strain. The learned potential PET-MAD chose each cell's endings and arrangement. Our DFT code then relaxed all but the semiconductor's middle in r²SCAN (PAW, 480 eV). A barrier joins r²SCAN's Fermi level to the bulk's HSE06 band edges through the electrostatic potential in that middle, with spin–orbit coupling in the valence edge. It and the interface energy are means of the cell's two interfaces. The interface energy is against the bulk semiconductor and the strained contact, whose strain energy is the learned potential's, at the chemical potentials given, which are in the middle of any range that is left free, and against the pure element for any added atoms. That with no reservoir has each cell at the potentials that favour it least, of those that the two crystals allow. A relaxation has settled once its forces are under 0.12 eV/Å and the next step promises under 0.03 eV, or once they are under 0.35 eV/Å and two steps have gained under 0.03 eV.", "check_against_measurements": {"summary": "This method failed its comparison with measurements on such contacts. Against published electron barriers of 13 contacts on GaN and AlN, it was 1.16 eV off (root mean square), though studies of n-type and p-type layers differ by more than that among themselves. Within one study, the difference between two contacts was 1.00 eV off, which is worse than the 0.42 eV of predicting none. AlGaN₂, BN, most compounds and interface energies are unchecked. That comparison came before the search was made to favour stoichiometric faces, and a rerun of most of its cases was still worse than predicting none. The calculated gaps of GaN and AlN are 3.15 and 5.61 eV, against a measured 3.43 (Liu et al., MRS Proceedings) and 6.02 (Physical Review B 82, 075208, 2010). So these values are this method's, and aren't known to be a real contact's.", "properties": {}}, "notes": ["every interface is clean and at 0 K; the search lets the outer 3 to 4 Å of each crystal mix, which for a reactive metal can take up most or all of the contact, as that may be only 11 Å thick", "the search is short and can miss the lowest arrangement, and the barriers have no image lowering or band bending", "the k-mesh is shifted to leave out the zone's centre, so states at a band's very edge aren't sampled; a negative barrier means that the Fermi level lies in the band, and its size is rough", "VASP supplied the band edges' small steps from the k-mesh to the true extrema, and the spin–orbit shift", "in choosing the cells, any more or less N than a stoichiometric face has was priced at whichever end of the semiconductor's range of chemical potentials favours it least", "the learned potential has no spin; in r²SCAN the moments were set parallel and no other order was tried, though the real crystal may be antiferromagnetic or nonmagnetic"], "caution": "Some of these results are doubtful; see the notes after them.", "electron_barrier_eV": 2.93, "hole_barrier_eV": 2.85, "hse06_band_gap_eV": 5.78, "interface_energy_J_per_m2": 3.77, "interface_energy_with_no_reservoir_J_per_m2": 4.0, "values_are": "means over the cells", "cells_without_a_result": 0, "barrier_standard_error_eV": 0.16, "barrier_standard_error_is": "from the 0.27 eV by which such a contact's cells usually scatter", "chemical_potentials_against_the_elements_eV": {"B": -1.32, "N": -1.32, "Co": -0.25, "Si": -0.5}, "cells": [{"contact_face": "(001)", "contact_strains_percent": [5.3, -2.5], "area_angstrom2": 36.9, "formula": "B60Co36N60Si20", "electron_barrier_eV": 3.0, "hole_barrier_eV": 2.78, "interface_energy_J_per_m2": 3.67, "k_mesh": [4, 4, 1], "largest_force_eV_per_angstrom": 0.339, "relaxation_settled": false, "thickest_mixed_layer_angstrom": 0.0, "contact_atoms": 56, "contact_atoms_over_3.6_angstrom_from_the_semiconductors": 40, "structure_from_the_learned_potential": {"lattice_angstrom": [[5.11, 3.613, 0.0], [-5.11, 3.613, 0.0], [1.172, -1.766, 36.015]], "species": ["Co", "Co", "Co", "Co", "Si", "Si", "Co", "Co", "Co", "Co", "Si", "Si", "B", "B", "N", "N", "N", "N", "B", "B", "N", "N", "N", "N", "B", "B", "B", "B", "N", "N", "N", "B", "B", "N", "B", "B", "N", "N", "B", "N", "B", "B", "B", "N", "N", "N", "B", "N", "B", "N", "B", "B", "N", "N", "N", "N", "B", "B", "B", "B", "N", "N", "N", "N", "B", "B", "B", "B", "N", "N", "N", "N", "B", "B", "B", "B", "N", "N", "N", "N", "B", "B", "B", "B", "N", "N", "N", "N", "B", "B", "B", "B", "N", "N", "N", "N", "B", "B", "B", "B", "N", "B", "N", "B", "B", "B", "N", "N", "B", "B", "N", "N", "N", "N", "B", "B", "B", "B", "B", "B", "N", "N", "N", "N", "B", "B", "N", "N", "N", "N", "B", "B", "Si", "Si", "Co", "Co", "Co", "Co", "Si", "Si", "Co", "Co", "Co", "Co", "Si", "Si", "Co", "Co", "Co", "Co", "Si", "Si", "Co", "Co", "Co", "Co", "Si", "Si", "Co", "Co", "Co", "Co", "Si", "Si", "Co", "Co", "Co", "Co", "Si", "Si", "Co", "Co", "Co", "Co", "Si", "Si"], "cartesian_positions_angstrom": [[-4.591, 3.358, -13.737], [0.52, 3.358, -13.732], [-2.001, 3.356, -13.28], [3.111, 3.35, -13.27], [-0.744, 5.167, -12.549], [-0.759, 1.551, -12.541], [1.494, 1.553, -12.14], [1.51, 5.177, -12.141], [-0.114, 6.974, -11.363], [-0.139, 3.368, -11.362], [2.357, 3.392, -11.212], [-2.711, 3.402, -11.204], [1.269, 1.826, -9.547], [1.264, 5.438, -9.547], [-0.004, 6.257, -9.54], [-0.002, 2.644, -9.544], [2.564, 2.654, -9.536], [-2.55, 2.645, -9.529], [-1.251, 5.512, -9.399], [-1.25, 1.908, -9.388], [1.281, 4.48, -8.332], [-3.825, 4.477, -8.329], [-1.274, 4.48, -8.315], [-1.276, 0.866, -8.32], [0.012, 3.593, -8.301], [0.012, -0.017, -8.3], [2.552, 3.605, -8.282], [-2.555, 3.601, -8.275], [0.001, 6.309, -7.024], [-0.001, 2.698, -7.021], [2.55, 2.7, -7.025], [1.275, 5.408, -7.009], [1.275, 1.796, -7.008], [-2.558, 2.695, -7.017], [-1.279, 5.42, -6.991], [-1.277, 1.803, -6.99], [1.28, 4.505, -5.752], [1.277, 0.892, -5.75], [-0.0, -0.007, -5.737], [-1.28, 4.513, -5.747], [-2.555, 3.608, -5.733], [-0.0, 3.61, -5.737], [2.557, 3.609, -5.738], [-1.277, 0.899, -5.745], [2.556, 2.715, -4.474], [0.0, 6.326, -4.472], [1.277, 5.421, -4.462], [-2.557, 2.712, -4.471], [-1.275, 1.813, -4.456], [0.003, 2.714, -4.472], [-1.276, 5.424, -4.457], [1.28, 1.809, -4.461], [1.278, 4.517, -3.194], [-1.278, 4.517, -3.194], [-1.278, 0.903, -3.194], [1.278, 0.903, -3.194], [-2.555, 3.613, -3.194], [0.0, 0.0, -3.194], [0.0, 3.613, -3.194], [2.555, 3.613, -3.194], [-2.555, 2.71, -1.916], [0.0, 6.323, -1.916], [0.0, 2.71, -1.916], [2.555, 2.71, -1.916], [-1.278, 5.42, -1.916], [1.278, 1.807, -1.916], [1.278, 5.42, -1.916], [-1.278, 1.807, -1.916], [-1.278, 4.517, -0.639], [1.278, 0.903, -0.639], [1.278, 4.517, -0.639], [-1.278, 0.903, -0.639], [-5.11, 3.613, -0.639], [2.555, 3.613, -0.639], [-2.555, 3.613, -0.639], [0.0, 3.613, -0.639], [0.0, 6.323, 0.639], [2.555, 2.71, 0.639], [-2.555, 2.71, 0.639], [0.0, 2.71, 0.639], [1.278, 1.807, 0.639], [-1.278, 1.807, 0.639], [-1.278, 5.42, 0.639], [1.278, 5.42, 0.639], [1.278, 0.903, 1.916], [-1.278, 0.903, 1.916], [-1.278, 4.517, 1.916], [1.278, 4.517, 1.916], [2.555, 3.613, 1.916], [0.0, 3.613, 1.916], [-5.11, 3.613, 1.916], [-2.555, 3.613, 1.916], [2.555, 2.71, 3.194], [0.0, 2.71, 3.194], [0.0, 6.323, 3.194], [-2.555, 2.71, 3.194], [-1.278, 1.807, 3.194], [1.278, 5.42, 3.194], [1.278, 1.807, 3.194], [-1.278, 5.42, 3.194], [-1.28, 4.515, 4.471], [0.001, 3.614, 4.457], [-1.275, 0.899, 4.471], [-2.556, 3.611, 4.46], [2.554, 3.616, 4.457], [0.008, 0.003, 4.456], [1.282, 0.905, 4.481], [1.276, 4.515, 4.479], [-1.277, 1.808, 5.713], [-1.272, 5.42, 5.715], [2.562, 2.705, 5.743], [-0.003, 2.708, 5.747], [-2.554, 2.704, 5.748], [-0.001, 6.324, 5.747], [1.28, 1.813, 5.734], [1.277, 5.421, 5.734], [0.009, 3.614, 7.002], [0.008, 0.004, 7.002], [2.546, 3.6, 7.026], [-2.565, 3.602, 7.029], [3.832, 4.487, 7.038], [-1.277, 4.485, 7.039], [1.276, 4.493, 7.054], [-3.834, 4.493, 7.048], [-1.301, 1.918, 8.111], [-1.303, 5.529, 8.114], [-0.008, 2.671, 8.258], [-0.007, 6.283, 8.257], [-2.547, 2.662, 8.276], [2.561, 2.661, 8.274], [1.292, 5.453, 8.279], [1.289, 1.84, 8.274], [-4.923, 3.438, 9.925], [0.174, 3.442, 9.923], [-2.421, 3.415, 10.083], [2.682, 3.413, 10.083], [1.054, 1.605, 10.855], [1.059, 5.215, 10.856], [-1.798, 1.599, 11.263], [-1.803, 5.214, 11.265], [4.557, 3.397, 11.991], [-0.553, 3.399, 11.994], [-3.074, 3.404, 12.453], [2.037, 3.404, 12.454], [0.757, 1.597, 13.165], [0.757, 5.21, 13.165], [-1.547, 1.592, 13.508], [-1.547, 5.205, 13.509], [0.159, 7.015, 14.368], [0.159, 3.402, 14.369], [2.958, 3.401, 14.675], [-2.153, 3.4, 14.674], [1.675, 1.596, 15.393], [1.675, 5.209, 15.393], [-0.875, 1.595, 15.906], [-0.875, 5.208, 15.907], [-4.702, 3.4, 16.625], [0.409, 3.4, 16.625], [2.71, 3.4, 16.931], [-2.4, 3.4, 16.931], [1.017, 1.592, 17.803], [1.018, 5.206, 17.802], [-1.785, 1.593, 18.106], [-1.786, 5.206, 18.108], [4.604, 3.399, 18.827], [-0.506, 3.4, 18.826], [2.054, 3.401, 19.34], [-3.056, 3.4, 19.34], [0.774, 1.591, 20.06], [0.77, 5.205, 20.056], [-1.54, 1.592, 20.363], [-1.542, 5.205, 20.366], [0.167, 7.008, 21.227], [0.167, 3.395, 21.224], [2.973, 3.399, 21.569], [-2.137, 3.399, 21.57]]}, "structure_relaxed_in_r2scan": {"lattice_angstrom": [[5.11, 3.613, 0.0], [-5.11, 3.613, 0.0], [1.255, -1.836, 35.998]], "species": ["Co", "Co", "Co", "Co", "Si", "Si", "Co", "Co", "Co", "Co", "Si", "Si", "B", "B", "N", "N", "N", "N", "B", "B", "N", "N", "N", "N", "B", "B", "B", "B", "N", "N", "N", "B", "B", "N", "B", "B", "N", "N", "B", "N", "B", "B", "B", "N", "N", "N", "B", "N", "B", "N", "B", "B", "N", "N", "N", "N", "B", "B", "B", "B", "N", "N", "N", "N", "B", "B", "B", "B", "N", "N", "N", "N", "B", "B", "B", "B", "N", "N", "N", "N", "B", "B", "B", "B", "N", "N", "N", "N", "B", "B", "B", "B", "N", "N", "N", "N", "B", "B", "B", "B", "N", "B", "N", "B", "B", "B", "N", "N", "B", "B", "N", "N", "N", "N", "B", "B", "B", "B", "B", "B", "N", "N", "N", "N", "B", "B", "N", "N", "N", "N", "B", "B", "Si", "Si", "Co", "Co", "Co", "Co", "Si", "Si", "Co", "Co", "Co", "Co", "Si", "Si", "Co", "Co", "Co", "Co", "Si", "Si", "Co", "Co", "Co", "Co", "Si", "Si", "Co", "Co", "Co", "Co", "Si", "Si", "Co", "Co", "Co", "Co", "Si", "Si", "Co", "Co", "Co", "Co", "Si", "Si"], "cartesian_positions_angstrom": [[-4.663, 3.644, -13.699], [0.455, 3.608, -13.694], [-2.074, 3.64, -13.23], [3.043, 3.617, -13.199], [-0.744, 5.467, -12.564], [-0.83, 1.883, -12.455], [1.387, 1.797, -12.05], [1.489, 5.479, -12.096], [-0.228, 7.283, -11.275], [-0.224, 3.768, -11.228], [2.333, 3.664, -11.112], [-2.638, 3.692, -11.086], [1.268, 1.858, -9.605], [1.261, 5.464, -9.591], [-0.011, 6.309, -9.542], [-0.019, 2.693, -9.55], [2.563, 2.709, -9.545], [-2.552, 2.698, -9.533], [-1.245, 5.458, -9.526], [-1.254, 1.879, -9.469], [1.277, 4.51, -8.324], [-3.832, 4.513, -8.331], [-1.279, 4.514, -8.297], [-1.28, 0.904, -8.296], [0.0, 3.617, -8.31], [0.001, 0.004, -8.314], [2.556, 3.621, -8.288], [-2.556, 3.626, -8.282], [0.003, 6.325, -7.022], [0.003, 2.715, -7.016], [2.551, 2.712, -7.019], [1.277, 5.423, -7.028], [1.274, 1.808, -7.032], [-2.554, 2.713, -7.015], [-1.276, 5.428, -7.017], [-1.273, 1.816, -7.006], [1.28, 4.513, -5.75], [1.278, 0.902, -5.749], [0.003, -0.002, -5.748], [-1.277, 4.518, -5.747], [-2.555, 3.614, -5.742], [0.001, 3.614, -5.742], [2.558, 3.613, -5.744], [-1.274, 0.905, -5.741], [2.558, 2.71, -4.469], [0.002, 6.324, -4.469], [1.277, 5.419, -4.471], [-2.558, 2.71, -4.467], [-1.277, 1.81, -4.466], [0.003, 2.708, -4.467], [-1.275, 5.42, -4.469], [1.281, 1.807, -4.471], [1.278, 4.517, -3.194], [-1.278, 4.517, -3.194], [-1.278, 0.903, -3.194], [1.278, 0.903, -3.194], [-2.555, 3.613, -3.194], [0.0, 0.0, -3.194], [0.0, 3.613, -3.194], [2.555, 3.613, -3.194], [-2.555, 2.71, -1.916], [0.0, 6.323, -1.916], [0.0, 2.71, -1.916], [2.555, 2.71, -1.916], [-1.278, 5.42, -1.916], [1.278, 1.807, -1.916], [1.278, 5.42, -1.916], [-1.278, 1.807, -1.916], [-1.278, 4.517, -0.639], [1.278, 0.903, -0.639], [1.278, 4.517, -0.639], [-1.278, 0.903, -0.639], [-5.11, 3.613, -0.639], [2.555, 3.613, -0.639], [-2.555, 3.613, -0.639], [0.0, 3.613, -0.639], [0.0, 6.323, 0.639], [2.555, 2.71, 0.639], [-2.555, 2.71, 0.639], [0.0, 2.71, 0.639], [1.278, 1.807, 0.639], [-1.278, 1.807, 0.639], [-1.278, 5.42, 0.639], [1.278, 5.42, 0.639], [1.278, 0.903, 1.916], [-1.278, 0.903, 1.916], [-1.278, 4.517, 1.916], [1.278, 4.517, 1.916], [2.555, 3.613, 1.916], [0.0, 3.613, 1.916], [-5.11, 3.613, 1.916], [-2.555, 3.613, 1.916], [2.555, 2.71, 3.194], [0.0, 2.71, 3.194], [0.0, 6.323, 3.194], [-2.555, 2.71, 3.194], [-1.278, 1.807, 3.194], [1.278, 5.42, 3.194], [1.278, 1.807, 3.194], [-1.278, 5.42, 3.194], [-1.281, 4.517, 4.471], [-0.001, 3.615, 4.465], [-1.276, 0.902, 4.47], [-2.558, 3.611, 4.471], [2.552, 3.615, 4.467], [0.006, 0.004, 4.464], [1.281, 0.908, 4.479], [1.274, 4.517, 4.476], [-1.28, 1.819, 5.73], [-1.277, 5.427, 5.741], [2.558, 2.715, 5.739], [0.001, 2.718, 5.74], [-2.56, 2.713, 5.748], [-0.002, 6.334, 5.74], [1.282, 1.816, 5.756], [1.274, 5.427, 5.755], [0.006, 3.629, 7.009], [-0.003, 0.007, 7.015], [2.554, 3.612, 7.037], [-2.558, 3.619, 7.038], [3.831, 4.515, 7.016], [-1.275, 4.512, 7.024], [1.284, 4.514, 7.052], [-3.836, 4.509, 7.048], [-1.3, 1.877, 8.188], [-1.309, 5.461, 8.245], [-0.003, 2.696, 8.255], [-0.009, 6.32, 8.271], [-2.536, 2.685, 8.272], [2.565, 2.691, 8.266], [1.284, 5.468, 8.331], [1.292, 1.847, 8.317], [-4.892, 3.65, 9.84], [0.098, 3.666, 9.821], [-2.328, 3.74, 9.965], [2.79, 3.641, 10.006], [1.078, 1.84, 10.822], [1.162, 5.392, 10.774], [-1.736, 1.856, 11.191], [-1.796, 5.44, 11.29], [4.625, 3.596, 11.93], [-0.479, 3.611, 11.958], [-3.008, 3.585, 12.426], [2.11, 3.617, 12.427], [0.814, 1.8, 13.108], [0.794, 5.417, 13.096], [-1.48, 1.795, 13.477], [-1.488, 5.416, 13.504], [0.202, 7.221, 14.33], [0.206, 3.607, 14.338], [3.03, 3.611, 14.667], [-2.081, 3.601, 14.658], [1.728, 1.8, 15.382], [1.725, 5.415, 15.377], [-0.828, 1.8, 15.895], [-0.826, 5.411, 15.905], [-4.642, 3.607, 16.604], [0.47, 3.605, 16.607], [2.744, 3.605, 16.931], [-2.368, 3.607, 16.928], [1.068, 1.798, 17.8], [1.074, 5.414, 17.796], [-1.763, 1.799, 18.119], [-1.768, 5.412, 18.126], [4.642, 3.605, 18.832], [-0.47, 3.605, 18.823], [2.085, 3.606, 19.346], [-3.021, 3.606, 19.35], [0.786, 1.792, 20.07], [0.782, 5.417, 20.06], [-1.501, 1.797, 20.388], [-1.5, 5.412, 20.398], [0.184, 7.211, 21.252], [0.192, 3.606, 21.223], [2.998, 3.603, 21.62], [-2.09, 3.608, 21.63]]}}, {"contact_face": "(001)", "contact_strains_percent": [5.3, -2.5], "area_angstrom2": 55.4, "formula": "B78Co55N78Si31", "electron_barrier_eV": 2.98, "hole_barrier_eV": 2.8, "interface_energy_J_per_m2": 3.95, "rough_electron_barriers_at_the_semiconductors_upper_and_lower_faces_from_the_field_in_its_middle_eV": [3.18, 2.78], "k_mesh": [4, 4, 1], "largest_force_eV_per_angstrom": 0.345, "relaxation_settled": false, "thickest_mixed_layer_angstrom": 0.0, "contact_atoms": 86, "contact_atoms_over_3.6_angstrom_from_the_semiconductors": 63, "structure_from_the_learned_potential": {"lattice_angstrom": [[5.11, 3.613, 0.0], [-5.11, 7.227, 0.0], [3.134, -0.922, 33.795]], "species": ["Co", "Co", "Co", "Si", "Si", "Si", "Co", "Co", "Co", "Si", "Co", "Si", "Co", "Si", "Co", "Co", "Co", "Si", "B", "N", "N", "N", "N", "B", "N", "B", "B", "B", "B", "N", "B", "N", "N", "B", "B", "N", "B", "N", "B", "N", "N", "B", "N", "N", "B", "N", "B", "N", "B", "B", "N", "B", "B", "N", "N", "N", "N", "N", "N", "N", "B", "B", "B", "B", "B", "B", "N", "N", "N", "N", "N", "N", "B", "B", "B", "B", "B", "B", "N", "N", "N", "N", "N", "N", "B", "B", "B", "B", "B", "B", "N", "N", "N", "N", "N", "N", "B", "B", "B", "B", "B", "B", "N", "N", "N", "N", "N", "N", "B", "B", "B", "B", "B", "B", "N", "N", "N", "N", "N", "N", "B", "B", "B", "B", "B", "B", "N", "B", "N", "N", "B", "N", "B", "B", "B", "N", "N", "B", "B", "B", "N", "N", "N", "B", "B", "N", "N", "B", "N", "B", "N", "B", "B", "N", "B", "B", "N", "N", "B", "N", "B", "N", "B", "B", "N", "N", "B", "B", "N", "N", "N", "B", "N", "B", "Co", "Si", "Si", "Si", "Co", "Co", "Co", "Co", "Si", "Si", "Si", "Co", "Co", "Co", "Co", "Co", "Co", "Si", "Si", "Si", "Co", "Co", "Co", "Co", "Co", "Co", "Si", "Si", "Si", "Co", "Co", "Co", "Co", "Co", "Co", "Si", "Si", "Si", "Co", "Co", "Co", "Co", "Co", "Co", "Si", "Si", "Si", "Co", "Co", "Co", "Co", "Co", "Co", "Si", "Si", "Si", "Co", "Co", "Co", "Co", "Co", "Co", "Si", "Si", "Si", "Co", "Co", "Co"], "cartesian_positions_angstrom": [[-0.84, 6.599, -11.152], [-4.128, 7.807, -11.086], [2.566, 5.368, -11.041], [-3.047, 5.832, -10.54], [0.462, 4.84, -10.504], [3.98, 3.595, -10.374], [-1.72, 8.657, -10.118], [1.33, 7.382, -10.113], [-0.427, 2.647, -10.11], [1.472, 1.906, -9.335], [-1.43, 4.892, -9.232], [2.783, 6.37, -8.898], [0.296, 9.214, -8.843], [-0.412, 7.058, -8.756], [-2.788, 7.056, -8.704], [2.385, 3.932, -8.659], [-0.166, 0.704, -8.425], [0.183, 3.807, -8.303], [-1.28, 5.415, -7.052], [0.004, 6.297, -7.036], [2.576, 6.226, -7.034], [-0.03, 9.95, -7.023], [2.539, 2.703, -7.012], [1.287, 5.388, -7.002], [-2.561, 6.267, -6.977], [-3.851, 5.525, -6.949], [1.272, 1.84, -6.938], [-1.289, 9.168, -6.924], [-1.236, 1.785, -6.941], [0.005, 2.703, -6.888], [-2.545, 3.614, -5.779], [1.273, 8.104, -5.806], [-1.273, 8.116, -5.8], [0.009, 7.213, -5.781], [-2.552, 7.219, -5.758], [-1.274, 4.494, -5.772], [2.547, 3.609, -5.727], [1.274, 0.878, -5.747], [-0.002, 0.011, -5.714], [1.275, 4.505, -5.72], [3.834, 4.49, -5.712], [-0.0, 3.623, -5.662], [2.556, 6.33, -4.485], [0.001, 6.328, -4.48], [-3.825, 5.413, -4.467], [0.003, 9.926, -4.474], [-1.274, 5.419, -4.469], [-2.548, 6.321, -4.474], [-1.277, 9.029, -4.46], [1.284, 5.431, -4.452], [2.553, 2.702, -4.466], [-1.281, 1.81, -4.44], [1.278, 1.801, -4.448], [-0.001, 2.708, -4.437], [1.278, 8.13, -3.194], [1.278, 0.903, -3.194], [3.832, 4.517, -3.194], [-1.278, 4.517, -3.194], [-1.278, 8.13, -3.194], [1.278, 4.517, -3.194], [-2.555, 7.227, -3.194], [2.555, 3.613, -3.194], [0.0, 3.613, -3.194], [0.0, 7.227, -3.194], [-5.11, 7.227, -3.194], [-2.555, 3.613, -3.194], [-2.555, 6.323, -1.916], [2.555, 2.71, -1.916], [0.0, 2.71, -1.916], [0.0, 6.323, -1.916], [0.0, 9.936, -1.916], [2.555, 6.323, -1.916], [-1.278, 9.033, -1.916], [-1.278, 1.807, -1.916], [1.278, 5.42, -1.916], [-3.832, 5.42, -1.916], [1.278, 1.807, -1.916], [-1.278, 5.42, -1.916], [-1.278, 8.13, -0.639], [3.832, 4.517, -0.639], [1.278, 4.517, -0.639], [1.278, 8.13, -0.639], [1.278, 0.903, -0.639], [-1.278, 4.517, -0.639], [-5.11, 7.227, -0.639], [0.0, 3.613, -0.639], [-2.555, 3.613, -0.639], [-2.555, 7.227, -0.639], [2.555, 3.613, -0.639], [0.0, 7.227, -0.639], [0.0, 9.936, 0.639], [0.0, 2.71, 0.639], [2.555, 6.323, 0.639], [-2.555, 6.323, 0.639], [2.555, 2.71, 0.639], [0.0, 6.323, 0.639], [1.278, 1.807, 0.639], [1.278, 5.42, 0.639], [-1.278, 5.42, 0.639], [-1.278, 9.033, 0.639], [-1.278, 1.807, 0.639], [-3.832, 5.42, 0.639], [1.278, 0.903, 1.916], [1.278, 4.517, 1.916], [-1.278, 4.517, 1.916], [-1.278, 8.13, 1.916], [3.832, 4.517, 1.916], [1.278, 8.13, 1.916], [2.555, 3.613, 1.916], [-2.555, 3.613, 1.916], [0.0, 7.227, 1.916], [-5.11, 7.227, 1.916], [0.0, 3.613, 1.916], [-2.555, 7.227, 1.916], [2.555, 2.71, 3.194], [2.555, 6.323, 3.194], [0.0, 6.323, 3.194], [0.0, 9.936, 3.194], [0.0, 2.71, 3.194], [-2.555, 6.323, 3.194], [-1.278, 1.807, 3.194], [-1.278, 5.42, 3.194], [-3.832, 5.42, 3.194], [1.278, 1.807, 3.194], [1.278, 5.42, 3.194], [-1.278, 9.033, 3.194], [1.271, 8.127, 4.458], [-0.007, 7.224, 4.456], [1.278, 4.513, 4.471], [-1.282, 8.135, 4.465], [-2.555, 3.61, 4.458], [3.841, 4.516, 4.47], [-2.559, 7.23, 4.455], [2.56, 3.612, 4.463], [0.001, -0.006, 4.469], [-1.281, 4.512, 4.472], [1.27, 0.908, 4.479], [-0.002, 3.611, 4.469], [-3.837, 5.413, 5.718], [1.274, 5.422, 5.713], [-0.004, 6.309, 5.733], [2.555, 6.314, 5.735], [-2.565, 6.316, 5.726], [-1.278, 9.031, 5.725], [-1.274, 1.804, 5.74], [2.55, 2.704, 5.752], [-0.003, 9.926, 5.755], [-1.281, 5.41, 5.744], [0.0, 2.707, 5.766], [1.27, 1.803, 5.75], [1.27, 8.096, 6.969], [-2.57, 7.212, 6.994], [-0.007, 7.214, 6.998], [-1.287, 8.086, 7.01], [-2.554, 3.617, 7.018], [2.568, 3.644, 7.025], [3.839, 4.523, 7.028], [1.272, 4.5, 7.046], [-0.014, 3.611, 7.05], [-1.269, 4.509, 7.064], [-0.002, -0.011, 7.067], [1.258, 0.887, 7.074], [1.269, 5.589, 8.09], [-1.297, 9.081, 8.147], [2.576, 2.66, 8.196], [-2.579, 6.253, 8.206], [1.251, 8.976, 8.218], [1.313, 1.908, 8.249], [2.503, 6.329, 8.264], [0.034, 6.348, 8.279], [-0.003, 9.816, 8.292], [-1.316, 1.828, 8.334], [-0.01, 2.716, 8.371], [-1.244, 5.474, 8.365], [1.241, 7.372, 9.682], [-2.858, 6.942, 9.802], [-0.109, 3.938, 9.873], [3.657, 4.184, 9.914], [-2.384, 9.111, 9.959], [0.13, 9.903, 10.378], [-1.798, 5.014, 10.654], [1.745, 4.104, 10.975], [-0.677, 7.856, 11.073], [2.641, 6.491, 11.211], [0.957, 1.93, 11.285], [0.428, 5.962, 11.837], [-2.847, 7.267, 11.896], [4.037, 4.78, 11.963], [1.38, 8.346, 12.23], [-0.387, 3.543, 12.309], [3.128, 2.402, 12.348], [0.142, 10.16, 12.967], [-1.619, 5.41, 12.978], [1.768, 4.09, 13.204], [-0.817, 7.586, 13.362], [2.551, 6.299, 13.414], [0.887, 1.533, 13.459], [3.736, 4.083, 14.3], [-3.114, 6.517, 14.242], [0.265, 5.354, 14.243], [-2.311, 8.709, 14.582], [1.08, 7.54, 14.535], [-0.651, 2.68, 14.58], [-0.19, 9.318, 15.292], [-1.909, 4.504, 15.265], [1.486, 3.278, 15.329], [-1.059, 6.913, 15.783], [2.343, 5.689, 15.8], [0.649, 0.872, 15.833], [3.625, 3.89, 16.55], [-3.181, 6.296, 16.518], [0.212, 5.092, 16.506], [-2.252, 8.94, 16.833], [1.151, 7.73, 16.813], [-0.553, 2.917, 16.833], [0.023, 9.929, 17.709], [-1.689, 5.114, 17.688], [1.708, 3.919, 17.708], [-0.754, 7.757, 18.008], [2.651, 6.553, 18.0], [0.953, 1.748, 18.028], [3.933, 4.747, 18.729], [-2.882, 7.15, 18.741], [0.52, 5.955, 18.711], [3.075, 2.335, 19.224], [1.386, 8.356, 19.228], [-0.337, 3.539, 19.243], [0.109, 10.118, 19.983], [-1.609, 5.381, 19.941], [1.789, 4.144, 19.953], [-0.824, 7.546, 20.283], [2.561, 6.314, 20.255], [0.858, 1.47, 20.286], [3.7, 4.064, 21.097], [-3.101, 6.544, 21.175], [0.306, 5.363, 21.092], [-2.312, 8.745, 21.412], [1.089, 7.536, 21.434], [-0.662, 2.634, 21.435], [-0.181, 9.326, 22.304], [-1.882, 4.512, 22.152], [1.457, 3.27, 22.144]]}, "structure_relaxed_in_r2scan": {"lattice_angstrom": [[5.11, 3.613, 0.0], [-5.11, 7.227, 0.0], [3.105, -0.883, 34.018]], "species": ["Co", "Co", "Co", "Si", "Si", "Si", "Co", "Co", "Co", "Si", "Co", "Si", "Co", "Si", "Co", "Co", "Co", "Si", "B", "N", "N", "N", "N", "B", "N", "B", "B", "B", "B", "N", "B", "N", "N", "B", "B", "N", "B", "N", "B", "N", "N", "B", "N", "N", "B", "N", "B", "N", "B", "B", "N", "B", "B", "N", "N", "N", "N", "N", "N", "N", "B", "B", "B", "B", "B", "B", "N", "N", "N", "N", "N", "N", "B", "B", "B", "B", "B", "B", "N", "N", "N", "N", "N", "N", "B", "B", "B", "B", "B", "B", "N", "N", "N", "N", "N", "N", "B", "B", "B", "B", "B", "B", "N", "N", "N", "N", "N", "N", "B", "B", "B", "B", "B", "B", "N", "N", "N", "N", "N", "N", "B", "B", "B", "B", "B", "B", "N", "B", "N", "N", "B", "N", "B", "B", "B", "N", "N", "B", "B", "B", "N", "N", "N", "B", "B", "N", "N", "B", "N", "B", "N", "B", "B", "N", "B", "B", "N", "N", "B", "N", "B", "N", "B", "B", "N", "N", "B", "B", "N", "N", "N", "B", "N", "B", "Co", "Si", "Si", "Si", "Co", "Co", "Co", "Co", "Si", "Si", "Si", "Co", "Co", "Co", "Co", "Co", "Co", "Si", "Si", "Si", "Co", "Co", "Co", "Co", "Co", "Co", "Si", "Si", "Si", "Co", "Co", "Co", "Co", "Co", "Co", "Si", "Si", "Si", "Co", "Co", "Co", "Co", "Co", "Co", "Si", "Si", "Si", "Co", "Co", "Co", "Co", "Co", "Co", "Si", "Si", "Si", "Co", "Co", "Co", "Co", "Co", "Co", "Si", "Si", "Si", "Co", "Co", "Co"], "cartesian_positions_angstrom": [[-0.893, 6.622, -11.239], [-4.097, 7.861, -11.158], [2.542, 5.412, -11.131], [-3.065, 5.833, -10.639], [0.409, 4.83, -10.594], [3.996, 3.656, -10.495], [-1.645, 8.72, -10.168], [1.288, 7.408, -10.158], [-0.435, 2.634, -10.128], [1.509, 1.9, -9.323], [-1.43, 4.896, -9.272], [2.742, 6.409, -8.909], [0.346, 9.224, -8.924], [-0.378, 6.968, -8.767], [-2.699, 7.061, -8.784], [2.433, 3.916, -8.706], [-0.128, 0.642, -8.488], [0.192, 3.833, -8.317], [-1.292, 5.431, -7.057], [0.003, 6.296, -7.034], [2.574, 6.224, -7.057], [-0.023, 9.949, -7.025], [2.55, 2.707, -7.003], [1.277, 5.372, -7.019], [-2.558, 6.299, -6.98], [-3.835, 5.551, -6.926], [1.267, 1.846, -6.974], [-1.293, 9.192, -6.877], [-1.228, 1.774, -6.983], [0.005, 2.727, -6.899], [-2.55, 3.607, -5.809], [1.272, 8.113, -5.799], [-1.272, 8.134, -5.779], [0.005, 7.221, -5.795], [-2.553, 7.235, -5.767], [-1.286, 4.5, -5.766], [2.555, 3.623, -5.736], [1.282, 0.902, -5.744], [0.009, 0.028, -5.731], [1.274, 4.51, -5.722], [3.845, 4.503, -5.721], [-0.008, 3.622, -5.677], [2.555, 6.332, -4.487], [-0.002, 6.33, -4.485], [-3.823, 5.422, -4.472], [0.007, 9.931, -4.473], [-1.281, 5.422, -4.482], [-2.549, 6.327, -4.472], [-1.277, 9.042, -4.457], [1.281, 5.431, -4.468], [2.554, 2.708, -4.461], [-1.283, 1.81, -4.458], [1.28, 1.809, -4.457], [-0.002, 2.705, -4.436], [1.278, 8.13, -3.194], [1.278, 0.903, -3.194], [3.832, 4.517, -3.194], [-1.278, 4.517, -3.194], [-1.278, 8.13, -3.194], [1.278, 4.517, -3.194], [-2.555, 7.227, -3.194], [2.555, 3.613, -3.194], [0.0, 3.613, -3.194], [0.0, 7.227, -3.194], [-5.11, 7.227, -3.194], [-2.555, 3.613, -3.194], [-2.555, 6.323, -1.916], [2.555, 2.71, -1.916], [0.0, 2.71, -1.916], [0.0, 6.323, -1.916], [0.0, 9.936, -1.916], [2.555, 6.323, -1.916], [-1.278, 9.033, -1.916], [-1.278, 1.807, -1.916], [1.278, 5.42, -1.916], [-3.832, 5.42, -1.916], [1.278, 1.807, -1.916], [-1.278, 5.42, -1.916], [-1.278, 8.13, -0.639], [3.832, 4.517, -0.639], [1.278, 4.517, -0.639], [1.278, 8.13, -0.639], [1.278, 0.903, -0.639], [-1.278, 4.517, -0.639], [-5.11, 7.227, -0.639], [0.0, 3.613, -0.639], [-2.555, 3.613, -0.639], [-2.555, 7.227, -0.639], [2.555, 3.613, -0.639], [0.0, 7.227, -0.639], [0.0, 9.936, 0.639], [0.0, 2.71, 0.639], [2.555, 6.323, 0.639], [-2.555, 6.323, 0.639], [2.555, 2.71, 0.639], [0.0, 6.323, 0.639], [1.278, 1.807, 0.639], [1.278, 5.42, 0.639], [-1.278, 5.42, 0.639], [-1.278, 9.033, 0.639], [-1.278, 1.807, 0.639], [-3.832, 5.42, 0.639], [1.278, 0.903, 1.916], [1.278, 4.517, 1.916], [-1.278, 4.517, 1.916], [-1.278, 8.13, 1.916], [3.832, 4.517, 1.916], [1.278, 8.13, 1.916], [2.555, 3.613, 1.916], [-2.555, 3.613, 1.916], [0.0, 7.227, 1.916], [-5.11, 7.227, 1.916], [0.0, 3.613, 1.916], [-2.555, 7.227, 1.916], [2.555, 2.71, 3.194], [2.555, 6.323, 3.194], [0.0, 6.323, 3.194], [0.0, 9.936, 3.194], [0.0, 2.71, 3.194], [-2.555, 6.323, 3.194], [-1.278, 1.807, 3.194], [-1.278, 5.42, 3.194], [-3.832, 5.42, 3.194], [1.278, 1.807, 3.194], [1.278, 5.42, 3.194], [-1.278, 9.033, 3.194], [1.278, 8.13, 4.464], [-0.0, 7.226, 4.467], [1.283, 4.516, 4.469], [-1.283, 8.127, 4.465], [-2.55, 3.615, 4.469], [3.833, 4.519, 4.467], [-2.562, 7.224, 4.472], [2.559, 3.614, 4.469], [-0.007, -0.001, 4.48], [-1.274, 4.518, 4.475], [1.271, 0.902, 4.478], [0.004, 3.617, 4.473], [-3.843, 5.42, 5.738], [1.286, 5.428, 5.733], [0.006, 6.317, 5.73], [2.566, 6.326, 5.732], [-2.562, 6.317, 5.739], [-1.285, 9.034, 5.739], [-1.272, 1.804, 5.754], [2.553, 2.717, 5.744], [-0.009, 9.938, 5.759], [-1.271, 5.419, 5.76], [-0.001, 2.714, 5.753], [1.273, 1.819, 5.754], [1.274, 8.103, 6.998], [-2.559, 7.214, 7.01], [-0.002, 7.217, 7.019], [-1.285, 8.093, 7.023], [-2.553, 3.61, 7.045], [2.574, 3.664, 7.028], [3.847, 4.529, 7.026], [1.272, 4.503, 7.038], [-0.015, 3.615, 7.046], [-1.275, 4.514, 7.054], [0.006, 0.015, 7.07], [1.278, 0.903, 7.072], [1.272, 5.55, 8.15], [-1.286, 9.098, 8.164], [2.587, 2.683, 8.188], [-2.569, 6.268, 8.246], [1.249, 9.016, 8.222], [1.315, 1.936, 8.258], [2.507, 6.321, 8.272], [0.026, 6.344, 8.269], [0.01, 9.852, 8.287], [-1.321, 1.842, 8.324], [-0.015, 2.741, 8.369], [-1.224, 5.461, 8.348], [1.178, 7.222, 9.813], [-2.865, 7.105, 9.77], [-0.17, 4.047, 9.824], [3.623, 4.206, 9.925], [-2.39, 9.195, 9.98], [0.185, 9.895, 10.398], [-1.957, 5.072, 10.715], [1.691, 4.196, 10.942], [-0.749, 7.916, 11.139], [2.627, 6.447, 11.332], [0.935, 2.022, 11.336], [0.354, 6.021, 11.944], [-2.928, 7.252, 11.933], [4.027, 4.766, 12.002], [1.308, 8.372, 12.314], [-0.458, 3.587, 12.335], [3.079, 2.437, 12.393], [0.103, 10.213, 13.069], [-1.691, 5.426, 13.078], [1.712, 4.15, 13.211], [-0.904, 7.624, 13.448], [2.508, 6.33, 13.52], [0.848, 1.585, 13.524], [3.679, 4.148, 14.347], [-3.152, 6.59, 14.314], [0.215, 5.388, 14.317], [-2.374, 8.757, 14.688], [1.007, 7.557, 14.62], [-0.69, 2.732, 14.661], [-0.24, 9.373, 15.389], [-1.97, 4.555, 15.367], [1.438, 3.344, 15.412], [-1.109, 6.964, 15.878], [2.288, 5.74, 15.891], [0.604, 0.939, 15.921], [3.575, 3.942, 16.627], [-3.242, 6.341, 16.605], [0.152, 5.132, 16.596], [-2.294, 9.015, 16.946], [1.106, 7.795, 16.916], [-0.603, 2.98, 16.942], [-0.034, 9.991, 17.814], [-1.745, 5.172, 17.782], [1.661, 3.985, 17.805], [-0.798, 7.835, 18.12], [2.607, 6.623, 18.112], [0.909, 1.84, 18.149], [3.888, 4.807, 18.846], [-2.937, 7.227, 18.845], [0.466, 6.025, 18.814], [3.021, 2.398, 19.342], [1.349, 8.423, 19.325], [-0.395, 3.615, 19.374], [0.059, 10.182, 20.113], [-1.632, 5.509, 20.022], [1.74, 4.214, 20.065], [-0.862, 7.657, 20.42], [2.51, 6.368, 20.381], [0.805, 1.522, 20.425], [3.637, 4.126, 21.226], [-3.125, 6.631, 21.283], [0.271, 5.462, 21.206], [-2.36, 8.815, 21.584], [1.054, 7.622, 21.561], [-0.724, 2.662, 21.589], [-0.21, 9.395, 22.503], [-1.914, 4.565, 22.195], [1.394, 3.327, 22.28]]}}, {"contact_face": "(100)", "contact_strains_percent": [3.7, 3.5], "area_angstrom2": 55.4, "formula": "B90Co50N90Si28", "electron_barrier_eV": 2.81, "hole_barrier_eV": 2.97, "interface_energy_J_per_m2": 3.69, "k_mesh": [4, 4, 1], "largest_force_eV_per_angstrom": 0.194, "relaxation_settled": true, "thickest_mixed_layer_angstrom": 0.0, "contact_atoms": 78, "contact_atoms_over_3.6_angstrom_from_the_semiconductors": 56, "structure_from_the_learned_potential": {"lattice_angstrom": [[0.0, 7.227, 0.0], [-7.665, 0.0, 0.0], [-1.924, 3.608, 35.212]], "species": ["Co", "Co", "Si", "Si", "Si", "Si", "Co", "Co", "Co", "Co", "Co", "Co", "Co", "Co", "Si", "Si", "Si", "Co", "Si", "N", "B", "N", "N", "N", "N", "B", "B", "B", "B", "B", "N", "N", "B", "B", "B", "N", "N", "N", "N", "B", "N", "B", "B", "N", "N", "B", "N", "B", "B", "B", "B", "N", "B", "N", "N", "B", "N", "B", "N", "N", "N", "B", "N", "N", "B", "B", "B", "N", "N", "N", "N", "N", "N", "B", "B", "B", "B", "B", "B", "N", "N", "N", "N", "N", "N", "B", "B", "B", "B", "B", "B", "N", "N", "N", "N", "N", "N", "B", "B", "B", "B", "B", "B", "N", "N", "N", "N", "N", "N", "B", "B", "B", "B", "B", "B", "N", "N", "N", "N", "N", "N", "B", "B", "B", "B", "B", "B", "N", "N", "N", "N", "N", "N", "B", "B", "B", "B", "B", "B", "N", "N", "N", "N", "N", "N", "B", "B", "B", "B", "B", "B", "B", "N", "B", "B", "N", "N", "N", "N", "B", "N", "B", "B", "N", "B", "B", "B", "B", "B", "N", "B", "N", "N", "N", "N", "B", "B", "N", "N", "B", "N", "N", "B", "N", "B", "B", "N", "B", "N", "B", "B", "B", "B", "N", "N", "N", "B", "N", "N", "Si", "Co", "Si", "Si", "Si", "Co", "Co", "Co", "Co", "Co", "Co", "Co", "Co", "Si", "Si", "Si", "Si", "Co", "Co", "Co", "Co", "Co", "Co", "Co", "Co", "Si", "Si", "Si", "Si", "Co", "Co", "Co", "Co", "Co", "Co", "Co", "Co", "Si", "Si", "Si", "Si", "Co", "Co", "Co", "Co", "Co", "Co", "Co", "Co", "Si", "Si", "Si", "Si", "Co", "Co", "Co", "Co", "Co", "Co"], "cartesian_positions_angstrom": [[-1.92, 4.838, -12.586], [-5.74, 4.838, -12.586], [-5.761, 7.201, -12.466], [-1.896, 7.199, -12.465], [-3.829, 3.573, -12.169], [-7.662, 3.692, -11.996], [-3.827, 1.148, -11.99], [-7.66, 1.254, -11.961], [-7.662, 5.99, -11.222], [-3.834, 6.03, -11.167], [-1.952, 2.755, -11.005], [-5.703, 2.757, -11.004], [-5.913, 0.353, -10.146], [-1.731, 0.355, -10.144], [-1.776, 5.164, -10.087], [-5.881, 5.169, -10.086], [-7.659, 2.245, -9.945], [-3.824, 3.89, -9.882], [-3.829, 1.67, -9.857], [-1.297, 4.475, -8.317], [-7.661, 3.603, -8.308], [-6.356, 4.467, -8.325], [-6.399, 0.838, -8.241], [-1.253, 0.84, -8.247], [-3.827, 0.866, -8.229], [-5.127, 0.058, -8.215], [-2.523, 0.059, -8.213], [-2.59, 3.683, -8.175], [-5.06, 3.68, -8.177], [-7.66, 0.101, -8.113], [-3.826, 4.479, -8.117], [-7.658, 6.276, -7.055], [-1.273, 5.404, -7.052], [-6.378, 5.395, -7.053], [-6.391, 1.819, -7.022], [-2.545, 6.302, -7.032], [-5.112, 6.306, -7.03], [-5.108, 2.668, -7.026], [0.006, 2.706, -7.018], [-1.261, 1.818, -7.026], [-2.547, 2.671, -7.022], [-3.828, 5.446, -6.996], [-3.827, 1.793, -6.989], [-1.275, 4.506, -5.761], [-6.38, 4.503, -5.755], [0.006, 3.61, -5.737], [-6.391, 0.894, -5.748], [-2.542, -0.005, -5.733], [-5.114, -0.003, -5.725], [-7.664, -0.006, -5.721], [-5.109, 3.604, -5.726], [-1.272, 0.901, -5.743], [-2.55, 3.61, -5.721], [-3.826, 0.892, -5.727], [-3.834, 4.507, -5.724], [-1.283, 5.409, -4.467], [-7.667, 6.306, -4.472], [-6.384, 5.408, -4.466], [-2.554, 6.32, -4.474], [-5.112, 2.698, -4.469], [-7.658, 2.707, -4.468], [-6.389, 1.799, -4.46], [-2.549, 2.696, -4.468], [-5.107, 6.309, -4.47], [-1.264, 1.805, -4.454], [-3.831, 1.8, -4.45], [-3.825, 5.408, -4.455], [-1.278, 4.517, -3.194], [-1.278, 0.903, -3.194], [-6.387, 4.517, -3.194], [-6.387, 0.903, -3.194], [-3.832, 4.517, -3.194], [-3.832, 0.903, -3.194], [0.0, 0.0, -3.194], [0.0, 3.613, -3.194], [-5.11, 0.0, -3.194], [-5.11, 3.613, -3.194], [-2.555, 0.0, -3.194], [-2.555, 3.613, -3.194], [0.0, 6.323, -1.916], [0.0, 2.71, -1.916], [-5.11, 6.323, -1.916], [-5.11, 2.71, -1.916], [-2.555, 6.323, -1.916], [-2.555, 2.71, -1.916], [-6.387, 1.807, -1.916], [-6.387, 5.42, -1.916], [-3.832, 1.807, -1.916], [-3.832, 5.42, -1.916], [-1.278, 1.807, -1.916], [-1.278, 5.42, -1.916], [-6.387, 0.903, -0.639], [-6.387, 4.517, -0.639], [-3.832, 0.903, -0.639], [-3.832, 4.517, -0.639], [-1.278, 0.903, -0.639], [-1.278, 4.517, -0.639], [-5.11, 3.613, -0.639], [-5.11, 7.227, -0.639], [-2.555, 3.613, -0.639], [-2.555, 7.227, -0.639], [0.0, 3.613, -0.639], [0.0, 7.227, -0.639], [-5.11, 2.71, 0.639], [-5.11, 6.323, 0.639], [-2.555, 2.71, 0.639], [-2.555, 6.323, 0.639], [-7.665, 2.71, 0.639], [-7.665, 6.323, 0.639], [-3.832, 5.42, 0.639], [-3.832, 1.807, 0.639], [-1.278, 5.42, 0.639], [-1.278, 1.807, 0.639], [-6.387, 5.42, 0.639], [-6.387, 1.807, 0.639], [-3.832, 4.517, 1.916], [-3.832, 0.903, 1.916], [-1.278, 4.517, 1.916], [-1.278, 0.903, 1.916], [-6.387, 4.517, 1.916], [-6.387, 0.903, 1.916], [-2.555, 0.0, 1.916], [-2.555, 3.613, 1.916], [0.0, 0.0, 1.916], [0.0, 3.613, 1.916], [-5.11, 0.0, 1.916], [-5.11, 3.613, 1.916], [-2.555, 6.323, 3.194], [-2.555, 2.71, 3.194], [0.0, 6.323, 3.194], [0.0, 2.71, 3.194], [-5.11, 6.323, 3.194], [-5.11, 2.71, 3.194], [-1.278, 1.807, 3.194], [-1.278, 5.42, 3.194], [-6.387, 1.807, 3.194], [-6.387, 5.42, 3.194], [-3.832, 1.807, 3.194], [-3.832, 5.42, 3.194], [-3.835, 4.512, 4.463], [-6.389, 0.9, 4.469], [-3.836, 0.9, 4.467], [-1.277, 0.897, 4.467], [-6.387, 4.514, 4.472], [-1.281, 4.516, 4.474], [0.002, -0.001, 4.457], [-2.554, 3.613, 4.455], [-5.112, -0.003, 4.458], [-2.556, -0.0, 4.457], [-5.112, 3.61, 4.456], [-0.001, 3.616, 4.459], [-3.837, 5.416, 5.726], [-5.117, 6.32, 5.744], [-3.831, 1.803, 5.73], [-6.391, 1.802, 5.737], [-2.555, 2.707, 5.737], [-5.113, 2.701, 5.736], [-0.0, 2.709, 5.74], [-7.666, 6.318, 5.745], [-1.275, 1.805, 5.734], [-2.557, 6.317, 5.736], [-1.279, 5.419, 5.742], [-6.389, 5.415, 5.742], [-3.841, 4.511, 6.99], [-5.115, 3.608, 6.995], [-5.119, 0.006, 7.001], [-7.67, 0.001, 6.996], [-2.547, -0.001, 6.998], [-2.556, 3.617, 6.995], [-3.832, 0.893, 7.004], [-0.002, 3.616, 7.013], [-6.398, 0.9, 7.024], [-1.276, 0.902, 7.02], [-1.283, 4.513, 7.025], [-6.385, 4.509, 7.027], [-3.834, 5.451, 8.259], [-3.828, 1.798, 8.258], [0.001, 2.709, 8.299], [-2.558, 6.31, 8.302], [-6.39, 1.82, 8.303], [-5.109, 2.674, 8.296], [-5.114, 6.31, 8.3], [-1.275, 1.822, 8.299], [-2.555, 2.682, 8.295], [-1.29, 5.406, 8.318], [-6.379, 5.403, 8.318], [-0.001, 6.269, 8.321], [-7.666, 0.099, 9.379], [-3.836, 4.504, 9.392], [-2.603, 3.701, 9.441], [-5.062, 3.692, 9.442], [-5.137, 0.064, 9.484], [-2.527, 0.064, 9.483], [-3.832, 0.868, 9.496], [-1.255, 0.844, 9.517], [-6.411, 0.842, 9.523], [0.004, 3.611, 9.594], [-1.302, 4.482, 9.587], [-6.357, 4.482, 9.588], [-3.832, 1.668, 11.129], [-3.831, 3.89, 11.151], [-7.662, 2.237, 11.216], [-5.879, 5.168, 11.361], [-1.784, 5.166, 11.361], [-1.739, 0.352, 11.415], [-5.915, 0.35, 11.422], [-5.712, 2.756, 12.277], [-1.956, 2.754, 12.278], [-3.834, 6.025, 12.443], [-7.667, 5.986, 12.492], [-7.666, 1.254, 13.233], [-3.836, 1.148, 13.26], [-7.667, 3.693, 13.27], [-3.833, 3.574, 13.443], [-1.903, 7.198, 13.737], [-5.765, 7.196, 13.738], [-5.743, 4.834, 13.862], [-1.926, 4.836, 13.864], [-1.943, 2.322, 14.588], [-5.727, 2.323, 14.586], [-3.834, 6.397, 14.854], [-7.668, 6.42, 14.866], [-3.835, 3.938, 15.607], [-7.668, 3.907, 15.529], [-3.834, 1.517, 15.657], [-7.668, 1.521, 15.637], [-1.908, 5.148, 16.138], [-5.759, 5.151, 16.135], [-1.919, 0.296, 16.238], [-5.753, 0.299, 16.234], [-1.912, 2.805, 16.916], [-5.761, 2.804, 16.914], [-3.835, 5.942, 17.225], [-7.668, 5.929, 17.224], [-3.836, 1.204, 17.897], [-7.668, 1.208, 17.891], [-3.836, 3.588, 18.005], [-7.668, 3.599, 17.989], [-1.92, 7.21, 18.495], [-5.752, 7.201, 18.481], [-1.92, 4.82, 18.597], [-5.751, 4.816, 18.59], [-1.92, 2.315, 19.261], [-5.752, 2.328, 19.261], [-3.828, 6.419, 19.573], [-7.677, 6.419, 19.57], [-3.835, 3.911, 20.254], [-7.669, 3.908, 20.249], [-3.826, 1.535, 20.352], [-7.677, 1.533, 20.35], [-1.918, 5.132, 20.852], [-5.752, 5.13, 20.829], [-1.921, 0.291, 20.959], [-5.753, 0.324, 20.881], [-1.92, 2.8, 21.619], [-5.754, 2.779, 21.633], [-3.86, 5.933, 21.898], [-7.644, 5.933, 21.897]]}, "structure_relaxed_in_r2scan": {"lattice_angstrom": [[0.0, 7.227, 0.0], [-7.665, 0.0, 0.0], [-1.92, 3.606, 35.403]], "species": ["Co", "Co", "Si", "Si", "Si", "Si", "Co", "Co", "Co", "Co", "Co", "Co", "Co", "Co", "Si", "Si", "Si", "Co", "Si", "N", "B", "N", "N", "N", "N", "B", "B", "B", "B", "B", "N", "N", "B", "B", "B", "N", "N", "N", "N", "B", "N", "B", "B", "N", "N", "B", "N", "B", "B", "B", "B", "N", "B", "N", "N", "B", "N", "B", "N", "N", "N", "B", "N", "N", "B", "B", "B", "N", "N", "N", "N", "N", "N", "B", "B", "B", "B", "B", "B", "N", "N", "N", "N", "N", "N", "B", "B", "B", "B", "B", "B", "N", "N", "N", "N", "N", "N", "B", "B", "B", "B", "B", "B", "N", "N", "N", "N", "N", "N", "B", "B", "B", "B", "B", "B", "N", "N", "N", "N", "N", "N", "B", "B", "B", "B", "B", "B", "N", "N", "N", "N", "N", "N", "B", "B", "B", "B", "B", "B", "N", "N", "N", "N", "N", "N", "B", "B", "B", "B", "B", "B", "B", "N", "B", "B", "N", "N", "N", "N", "B", "N", "B", "B", "N", "B", "B", "B", "B", "B", "N", "B", "N", "N", "N", "N", "B", "B", "N", "N", "B", "N", "N", "B", "N", "B", "B", "N", "B", "N", "B", "B", "B", "B", "N", "N", "N", "B", "N", "N", "Si", "Co", "Si", "Si", "Si", "Co", "Co", "Co", "Co", "Co", "Co", "Co", "Co", "Si", "Si", "Si", "Si", "Co", "Co", "Co", "Co", "Co", "Co", "Co", "Co", "Si", "Si", "Si", "Si", "Co", "Co", "Co", "Co", "Co", "Co", "Co", "Co", "Si", "Si", "Si", "Si", "Co", "Co", "Co", "Co", "Co", "Co", "Co", "Co", "Si", "Si", "Si", "Si", "Co", "Co", "Co", "Co", "Co", "Co"], "cartesian_positions_angstrom": [[-1.943, 4.858, -12.635], [-5.722, 4.857, -12.636], [-5.786, 7.284, -12.533], [-1.879, 7.284, -12.528], [-3.832, 3.551, -12.244], [-7.665, 3.694, -12.077], [-3.833, 1.146, -11.96], [-7.664, 1.32, -12.012], [-7.665, 5.966, -11.28], [-3.834, 6.033, -11.149], [-1.987, 2.78, -10.978], [-5.677, 2.781, -10.98], [-6.11, 0.341, -10.138], [-1.552, 0.341, -10.137], [-1.723, 5.157, -10.073], [-5.942, 5.156, -10.073], [-7.664, 2.273, -9.965], [-3.831, 3.976, -9.932], [-3.834, 1.736, -9.866], [-1.301, 4.486, -8.316], [-7.668, 3.601, -8.33], [-6.366, 4.482, -8.318], [-6.401, 0.853, -8.216], [-1.263, 0.853, -8.216], [-3.833, 0.872, -8.26], [-5.144, 0.067, -8.223], [-2.521, 0.068, -8.223], [-2.6, 3.689, -8.2], [-5.065, 3.689, -8.201], [-7.664, 0.098, -8.138], [-3.833, 4.496, -8.128], [-7.664, 6.282, -7.048], [-1.282, 5.41, -7.057], [-6.384, 5.408, -7.06], [-6.392, 1.837, -7.036], [-2.549, 6.32, -7.032], [-5.118, 6.318, -7.032], [-5.107, 2.69, -7.03], [0.0, 2.726, -7.017], [-1.272, 1.837, -7.036], [-2.558, 2.69, -7.029], [-3.833, 5.464, -7.017], [-3.833, 1.804, -7.01], [-1.282, 4.513, -5.756], [-6.382, 4.513, -5.758], [0.0, 3.619, -5.748], [-6.393, 0.907, -5.747], [-2.546, 0.005, -5.739], [-5.121, 0.005, -5.74], [-7.665, 0.003, -5.736], [-5.106, 3.617, -5.735], [-1.273, 0.908, -5.746], [-2.56, 3.619, -5.736], [-3.834, 0.899, -5.742], [-3.834, 4.524, -5.73], [-1.279, 5.416, -4.477], [-7.664, 6.317, -4.474], [-6.384, 5.415, -4.478], [-2.554, 6.321, -4.469], [-5.112, 2.704, -4.467], [-7.664, 2.712, -4.468], [-6.392, 1.805, -4.47], [-2.552, 2.705, -4.468], [-5.111, 6.321, -4.47], [-1.272, 1.806, -4.469], [-3.832, 1.804, -4.468], [-3.832, 5.417, -4.467], [-1.278, 4.517, -3.194], [-1.278, 0.903, -3.194], [-6.387, 4.517, -3.194], [-6.387, 0.903, -3.194], [-3.832, 4.517, -3.194], [-3.832, 0.903, -3.194], [0.0, 0.0, -3.194], [0.0, 3.613, -3.194], [-5.11, 0.0, -3.194], [-5.11, 3.613, -3.194], [-2.555, 0.0, -3.194], [-2.555, 3.613, -3.194], [0.0, 6.323, -1.916], [0.0, 2.71, -1.916], [-5.11, 6.323, -1.916], [-5.11, 2.71, -1.916], [-2.555, 6.323, -1.916], [-2.555, 2.71, -1.916], [-6.387, 1.807, -1.916], [-6.387, 5.42, -1.916], [-3.832, 1.807, -1.916], [-3.832, 5.42, -1.916], [-1.278, 1.807, -1.916], [-1.278, 5.42, -1.916], [-6.387, 0.903, -0.639], [-6.387, 4.517, -0.639], [-3.832, 0.903, -0.639], [-3.832, 4.517, -0.639], [-1.278, 0.903, -0.639], [-1.278, 4.517, -0.639], [-5.11, 3.613, -0.639], [-5.11, 7.227, -0.639], [-2.555, 3.613, -0.639], [-2.555, 7.227, -0.639], [0.0, 3.613, -0.639], [0.0, 7.227, -0.639], [-5.11, 2.71, 0.639], [-5.11, 6.323, 0.639], [-2.555, 2.71, 0.639], [-2.555, 6.323, 0.639], [-7.665, 2.71, 0.639], [-7.665, 6.323, 0.639], [-3.832, 5.42, 0.639], [-3.832, 1.807, 0.639], [-1.278, 5.42, 0.639], [-1.278, 1.807, 0.639], [-6.387, 5.42, 0.639], [-6.387, 1.807, 0.639], [-3.832, 4.517, 1.916], [-3.832, 0.903, 1.916], [-1.278, 4.517, 1.916], [-1.278, 0.903, 1.916], [-6.387, 4.517, 1.916], [-6.387, 0.903, 1.916], [-2.555, 0.0, 1.916], [-2.555, 3.613, 1.916], [0.0, 0.0, 1.916], [0.0, 3.613, 1.916], [-5.11, 0.0, 1.916], [-5.11, 3.613, 1.916], [-2.555, 6.323, 3.194], [-2.555, 2.71, 3.194], [0.0, 6.323, 3.194], [0.0, 2.71, 3.194], [-5.11, 6.323, 3.194], [-5.11, 2.71, 3.194], [-1.278, 1.807, 3.194], [-1.278, 5.42, 3.194], [-6.387, 1.807, 3.194], [-6.387, 5.42, 3.194], [-3.832, 1.807, 3.194], [-3.832, 5.42, 3.194], [-3.835, 4.518, 4.465], [-6.39, 0.904, 4.468], [-3.832, 0.901, 4.467], [-1.277, 0.907, 4.471], [-6.39, 4.52, 4.474], [-1.278, 4.518, 4.473], [-0.002, 0.001, 4.469], [-2.556, 3.616, 4.468], [-5.113, 0.001, 4.468], [-2.552, 0.001, 4.469], [-5.113, 3.615, 4.468], [-0.001, 3.614, 4.471], [-3.833, 5.423, 5.738], [-5.112, 6.326, 5.747], [-3.833, 1.808, 5.739], [-6.391, 1.811, 5.742], [-2.556, 2.712, 5.747], [-5.111, 2.711, 5.748], [0.0, 2.716, 5.747], [-7.666, 6.324, 5.753], [-1.275, 1.812, 5.746], [-2.555, 6.328, 5.749], [-1.28, 5.422, 5.752], [-6.387, 5.421, 5.756], [-3.833, 4.527, 6.999], [-5.106, 3.622, 7.018], [-5.118, 0.006, 7.02], [-7.662, 0.006, 7.016], [-2.547, 0.009, 7.02], [-2.56, 3.621, 7.018], [-3.834, 0.904, 7.014], [-0.003, 3.619, 7.03], [-6.389, 0.909, 7.016], [-1.272, 0.907, 7.018], [-1.283, 4.518, 7.029], [-6.386, 4.514, 7.031], [-3.832, 5.463, 8.291], [-3.833, 1.804, 8.286], [-0.001, 2.722, 8.297], [-2.549, 6.32, 8.311], [-6.394, 1.834, 8.31], [-5.109, 2.686, 8.308], [-5.116, 6.318, 8.313], [-1.273, 1.834, 8.31], [-2.558, 2.687, 8.308], [-1.282, 5.41, 8.332], [-6.383, 5.409, 8.333], [0.0, 6.282, 8.327], [-7.664, 0.1, 9.414], [-3.832, 4.498, 9.405], [-2.6, 3.691, 9.476], [-5.064, 3.689, 9.476], [-5.145, 0.07, 9.501], [-2.52, 0.069, 9.501], [-3.832, 0.873, 9.536], [-1.263, 0.856, 9.493], [-6.402, 0.857, 9.494], [0.0, 3.602, 9.607], [-1.299, 4.486, 9.593], [-6.364, 4.485, 9.592], [-3.833, 1.735, 11.143], [-3.833, 3.978, 11.209], [-7.667, 2.272, 11.24], [-5.941, 5.161, 11.349], [-1.723, 5.159, 11.349], [-1.555, 0.341, 11.414], [-6.112, 0.342, 11.413], [-5.677, 2.778, 12.253], [-1.989, 2.777, 12.254], [-3.831, 6.037, 12.418], [-7.665, 5.967, 12.555], [-7.666, 1.319, 13.288], [-3.832, 1.144, 13.236], [-7.665, 3.694, 13.35], [-3.833, 3.544, 13.52], [-1.88, 7.28, 13.807], [-5.786, 7.28, 13.803], [-5.721, 4.854, 13.906], [-1.944, 4.853, 13.907], [-1.94, 2.402, 14.617], [-5.726, 2.403, 14.615], [-3.834, 6.411, 14.881], [-7.664, 6.408, 14.922], [-3.834, 3.974, 15.677], [-7.667, 3.963, 15.603], [-3.834, 1.543, 15.726], [-7.666, 1.544, 15.729], [-1.918, 5.177, 16.195], [-5.75, 5.178, 16.197], [-1.92, 0.351, 16.312], [-5.748, 0.351, 16.308], [-1.909, 2.788, 16.994], [-5.759, 2.792, 16.994], [-3.832, 6.042, 17.304], [-7.669, 6.025, 17.308], [-3.836, 1.242, 18.003], [-7.665, 1.239, 18.003], [-3.833, 3.65, 18.096], [-7.668, 3.655, 18.081], [-1.917, 7.267, 18.595], [-5.751, 7.262, 18.58], [-1.919, 4.852, 18.674], [-5.749, 4.854, 18.674], [-1.915, 2.411, 19.369], [-5.753, 2.426, 19.374], [-3.825, 6.403, 19.682], [-7.675, 6.399, 19.683], [-3.836, 3.962, 20.368], [-7.665, 3.962, 20.364], [-3.834, 1.561, 20.478], [-7.667, 1.561, 20.482], [-1.918, 5.154, 20.948], [-5.75, 5.152, 20.951], [-1.918, 0.347, 21.072], [-5.751, 0.356, 21.0], [-1.92, 2.792, 21.755], [-5.75, 2.794, 21.795], [-3.858, 6.012, 22.062], [-7.644, 6.011, 22.061]]}}], "notes_on_the_results": {"notes": ["the relaxation of cells 1 and 2 stopped before it had settled, so those values aren't a fully relaxed interface's", "the search could add or remove atoms at the chemical potentials given, as if from a reservoir, and the interface energy includes what that gained; had the two crystals been their only source, with pure elements left over, the same cells would give 4.00 J/m², or less if those elements reacted in turn"]}, "run_times": ["structure search with the learned potential PET-MAD, 4 runs (172 to 258 atoms): 966 to 1,960 s each on 16 vCPUs (AMD EPYC).", "r²SCAN relaxation in our DFT code, 2 runs (176 to 258 atoms): 1,772 to 2,436 s each on 16 vCPUs (Intel Xeon).", "r²SCAN single point in our DFT code (176 atoms): 1,845 s on 16 vCPUs (Intel Xeon).", "r²SCAN relaxation in our DFT code (242 atoms): 4,312 s on 16 vCPUs (Intel Xeon).", "r²SCAN single point in our DFT code, 2 runs (242 to 258 atoms): 431 to 735 s each on 16 vCPUs (Intel Xeon)."]}